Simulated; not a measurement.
{"formula": "CrCoIr2", "space_group": "Cmcm", "property": "magnetic ordering temperature, exchange couplings and magnons", "method": {"name": "r²SCAN linear response, with a classical Monte Carlo", "program": "The DFT code and UppASD 6.0.2"}, "notes": ["The spins are turned slightly, with all the electrons free to relax, and the energy is mapped on E = −Σ J e·e over pairs of unit vectors, so a positive J favours parallel spins.", "In a ferrimagnet the Curie–Weiss temperature describes only the susceptibility far above the transition, and says little about the transition itself.", "The response is on a k-mesh of 1,000 points, with 92 empty bands and a smearing of 0.1 eV.", "The Curie–Weiss temperature is much rougher than an ordering temperature, and can have the wrong sign where couplings compete.", "A coupling's neighbours are the number of such pairs that an atom of its first site has, on average.", "The values leave out spin–orbit coupling.", "The remaining notes are on the crystal's structure and ground state.", "r²SCAN puts the magnetic metals Cr, Fe and Co too low in energy beside many of their compounds, so one that has been made can seem unstable, most of all where that element is among its competing phases.", "r²SCAN can give a metal moments that are too large, or that the real one lacks, and can choose the wrong order."], "structure": {"cell": {"a": 5.457, "b": 9.062, "c": 4.238}, "sites": [["Cr", "4c", 0, 0.1609, 0.25], ["Co", "4c", 0, 0.6651, 0.25], ["Ir", "8g", 0.2455, 0.4087, 0.25]], "relaxed_in": "r²SCAN", "starting_structure": "a calculated one from the Open Quantum Materials Database"}, "values": {"curie_temperature_K": 1360, "mean_field_temperature_K": 1640, "curie_weiss_temperature_K": -832, "model_keeps_the_order": true, "magnon_bandwidth_meV": 556, "mean_spins_with_what_they_induce_μB": {"Cr": 2.05, "Co": 2.4}, "chief_couplings": [{"pair": "Cr–Co", "distance_Å": 2.64, "neighbours": 2, "spins": "opposed", "J_meV": -62.3}, {"pair": "Cr–Co", "distance_Å": 2.73, "neighbours": 2, "spins": "opposed", "J_meV": -43.1}, {"pair": "Cr–Co", "distance_Å": 5.04, "neighbours": 4, "spins": "opposed", "J_meV": -13.6}, {"pair": "Cr–Cr", "distance_Å": 3.61, "neighbours": 2, "spins": "parallel", "J_meV": 4.6}, {"pair": "Cr–Cr", "distance_Å": 3.81, "neighbours": 4, "spins": "parallel", "J_meV": 5.5}, {"pair": "Cr–Cr", "distance_Å": 4.24, "neighbours": 2, "spins": "parallel", "J_meV": -12.1}, {"pair": "Cr–Cr", "distance_Å": 5.29, "neighbours": 4, "spins": "parallel", "J_meV": 21.2}, {"pair": "Co–Co", "distance_Å": 3.67, "neighbours": 2, "spins": "parallel", "J_meV": 10.4}, {"pair": "Co–Co", "distance_Å": 3.78, "neighbours": 4, "spins": "parallel", "J_meV": 12.8}, {"pair": "Co–Co", "distance_Å": 4.24, "neighbours": 2, "spins": "parallel", "J_meV": 14.4}]}, "ground_state": {"method": "r²SCAN", "program": "dft", "energy_above_hull_meV_per_atom": 49, "magnetic_order": "ferrimagnetic"}, "notes_on_the_results": {"notes": ["In this calculation it is a metal. The moment on Ir (0.55 μB) counts as induced, and not as a spin.", "All of one atom's couplings add up to: Cr +423, Co +423 meV. In such a sum each counts as positive where it favours this order. The model fades them out between 7 and 14 Å, and each sum is of the faded ones, though the chief couplings are given whole. In the model, parallel spins lie 321 meV per spin above this order, with the structure held.", "In the model this order is stable against every small turn, so no spiral, canting or other order lies lower.", "The magnons are from linear spin-wave theory without anisotropy, and the long waves' energy doesn't go as the square of their wavevector, so no stiffness is given for them. The higher magnons would be broadened by the electrons' spin flips."]}, "run_times": {"this_property": ["r²SCAN single point (8 atoms, 175 k-points, spin-polarised, light settings): 15 s on 4 vCPUs (AMD EPYC).", "r²SCAN single point with exchange couplings (8 atoms, 1,000 k-points, spin-polarised): 37 min on 16 vCPUs (AMD EPYC).", "UppASD, classical Heisenberg Monte Carlo temperature scan with the model's ground state and spin waves (4 spins and 884 couplings per cell, supercells of some thousands of spins): 31 s on 16 vCPUs (Intel Xeon).", "Together these used 10 vCPU-hours."]}}